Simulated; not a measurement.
{"formula": "Mg2In3Sn", "space_group": "Fmmm", "property": "Bader charges", "method": {"name": "r²SCAN, with Bader's analysis of the density", "program": "our DFT code", "known_error": "In our tests on over 100 crystals, our DFT code's and VASP's mean charges of an element differed by 0.01 e in the median, and by about 0.3 e at most, in perchlorates, where our DFT code's match a calculation with all the electrons."}, "notes": ["Sites are numbered by element in the order of the structure's list, and are given only where an element's atoms differ by 0.05 e or more.", "A Bader charge is not an oxidation state: in a salt it's usually smaller, and in an alloy it also counts how the atoms share the space.", "Our own script averages the atoms' charges, and gives any maximum of the density on a bond between two like atoms of a non-metal or metalloid to those atoms.", "Electrons between the atoms, as in an electride, count as an atom's unless the density has a maximum there.", "The values leave out spin–orbit coupling."], "structure": {"cell": {"a": 6.417, "b": 6.793, "c": 26.817}, "sites": [["Mg", "8f", 0.25, 0.25, 0.25], ["Mg", "8g", 0.2496, 0, 0], ["In", "8i", 0, 0, 0.1707], ["In", "16m", 0, 0.2455, 0.4231], ["Sn", "8i", 0, 0, 0.3249]], "relaxed_in": "r²SCAN", "starting_structure": "a calculated one from the Alexandria database"}, "values": {"mean_charges_e": {"Mg": 1.45, "In": -0.6, "Sn": -1.1}, "charges_of_unlike_sites_e": {"Mg1": 1.48, "Mg2": 1.42, "In1": -0.44, "In2": -0.68}, "mean_basin_volumes_Å3": {"Mg": 7.8, "In": 31.4, "Sn": 36.3}}, "ground_state": {"method": "r²SCAN", "program": "our DFT code", "energy_above_hull_meV_per_atom": 54, "magnetic_order": "none"}, "run_times": {"this_property": ["Our DFT code, r²SCAN single point with Bader charges (12 atoms, 351 k-points): 22 s on 16 vCPUs (AMD EPYC)."]}}